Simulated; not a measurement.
{"formula": "CaSiN2", "space_group": "I-42d", "property": "spin–orbit splittings at the band edges", "method": {"name": "r²SCAN with spin–orbit coupling", "program": "dft", "known_error": "In our tests on 11 semiconductors with no atom heavier than tellurium, r²SCAN's split-off energies were typically 5% under the measured ones (in Carrier and Wei, arXiv:cond-mat/0403409), while its gaps are usually too narrow, and its spin splittings have had only one test against measurement (Sakano et al., arXiv:1205.3005)."}, "notes": ["The bands, and so the gap, were made self-consistent with spin–orbit coupling, with no atom moved.", "Coordinates of k are in the reciprocal axes of the conventional cell.", "The remaining notes are on the crystal's structure and ground state.", "The gap in r²SCAN is typically 20 to 30% too narrow, by our tests."], "values": {"r²SCAN_gap_without_the_coupling_eV": 4.5, "r²SCAN_gap_with_the_coupling_eV": 4.5, "valence_top_at": "zone-boundary point k = (0, 0, 1)", "conduction_bottom_at": "near k = (0.31, 0.31, 0.54)", "valence_spin_splitting_meV": 0, "conduction_spin_splitting_meV": 1}, "measured": ["Measured on CaSiN2 (Pbca): optical gap 4.5 eV (at an unstated temperature, by diffuse reflectance).", "Measured on CaSiN2 (orthorhombic, Pbca): optical gap 4.16 eV (powder, diffuse reflection spectrum)."], "structure": {"cell": {"a": 5.23, "c": 7.008}, "sites": [["Ca", "4a", 0, 0, 0], ["Si", "4b", 0, 0, 0.5], ["N", "8d", 0.3534, 0.25, 0.125]], "relaxed_in": "r²SCAN", "starting_structure": "a calculated one from the Open Quantum Materials Database"}, "ground_state": {"method": "r²SCAN", "program": "dft", "energy_above_hull_meV_per_atom": 17, "magnetic_order": "none"}, "notes_on_the_results": {"notes": ["Without the coupling, neither edge is a threefold level that lies clear of the other bands, so no split-off energy is given.", "Spins at the valence edge: the band's two branches lie within 1 meV of each other. At the zone-boundary point k = (0, 0, 1) the level is fourfold, or nearly, so no one linear coefficient describes it.", "Spins at the conduction edge: the band's two branches lie 1.0 meV apart. The edge is a valley away from the k-points at which time reversal makes them meet, so it has no linear coefficient.", "The remaining notes are on the crystal's structure and ground state.", "The crystal lies 17 meV per atom above another structure of this formula, one from our own calculations in space group P2_12_12_1."]}, "run_times": {"this_property": ["r²SCAN+SOC single point with band energies (8 atoms, 5×5×5 k-mesh, with a search for the band edges over many further k-points): 10 s on 16 vCPUs (AMD EPYC)."]}}